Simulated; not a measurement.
{"formula": "NaLuBeSe3", "space_group": "Cmcm", "property": "effective masses", "method": {"name": "r²SCAN without spin–orbit coupling or phonons, as the bare bands' conductivity masses, averaged over each edge's carriers at 300 K", "program": "The DFT code and BoltzTraP2 26.3.1", "known_error": "In our tests against HSE06 with spin–orbit coupling, r²SCAN's mean masses were 8% off for the electrons of 12 semiconductors and 13% off for the holes of nine, which were mostly too light."}, "notes": ["A carrier's mass is the harmonic mean over directions.", "The distance to the next band is the least at one k-point, among the states within 0.1 eV of the edge.", "Coordinates of k are in the reciprocal axes of the conventional cell.", "The remaining notes are on the crystal's structure and ground state.", "The gap in r²SCAN is typically 20 to 30% too narrow, by our tests."], "values": {"electron_mass_mₑ": 0.53, "electron_masses_by_direction_mₑ": {"along a": 0.28, "along b": 0.92, "along c": 1.0}, "electron_density_of_states_mass_mₑ": 0.62, "effective_density_of_conduction_states_at_300_K_per_cm3": 1.2e+19, "conduction_bottom_at": "zone-boundary point k = (0, 1, 0)", "distance_to_the_next_conduction_band_eV": 0.37, "hole_mass_mₑ": 0.64, "hole_masses_by_direction_mₑ": {"along a": 0.23, "along b": 3.8, "along c": 18}, "hole_density_of_states_mass_mₑ": 2.6, "effective_density_of_valence_states_at_300_K_per_cm3": 1e+20, "valence_top_at": "Γ", "distance_to_the_next_valence_band_eV": 0.0}, "structure": {"cell": {"a": 3.889, "b": 13.394, "c": 10.639}, "sites": [["Na", "4c", 0, 0.2479, 0.25], ["Lu", "4a", 0, 0, 0], ["Be", "4c", 0, 0.535, 0.25], ["Se", "4c", 0, 0.93, 0.25], ["Se", "8f", 0, 0.3681, 0.5804]], "relaxed_in": "r²SCAN", "starting_structure": "a calculated one from the Open Quantum Materials Database"}, "ground_state": {"method": "r²SCAN", "program": "dft", "energy_above_hull_meV_per_atom": 79, "magnetic_order": "none"}, "run_times": {"this_property": ["r²SCAN single point with band energies (12 atoms, 48 k-points, bands at 48 k-points): 18 s on 4 vCPUs (Intel Xeon).", "r²SCAN single point with band energies, 5 runs (12 atoms, 48 k-points): from 10 s (bands at 246 k-points) to 26 s (bands at 149 k-points) on 16 vCPUs (Intel Xeon), summing to 87 s.", "BoltzTraP2, band interpolation and Boltzmann transport (12 atoms, 6 bands, 673 irreducible k-points): 13 s on 4 vCPUs (AMD EPYC).", "Together these used 25 vCPU-minutes."]}}